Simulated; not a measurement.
{"formula": "Sr3ZnGe3", "space_group": "C2/m", "property": "orbital make-up of the electronic states", "method": {"name": "r²SCAN, with Löwdin's projections of the states", "program": "our DFT code", "known_error": "In our tests on 61 crystals, our DFT code and VASP agreed within 0.05 eV on a centre and 1 point on a share nine times in ten, but another choice of orbitals often changes a share by 10 to 60% of itself, and typically moves a centre by 0.1 eV, or by 0.3 for an early metal's d and 0.7 for a metal's p."}, "notes": ["Our DFT code projects the states on free atoms' orbitals, made orthogonal by Löwdin's method, and our own script averages over energy, so counts and shares are approximate.", "A shell's centre is the mean energy of the middle 80% of its filled states, over all its element's atoms, and its marks are the means around their 10% and 90% points. Its count includes its share of the bonds, so a formally empty shell has one too.", "In our tests against measurement (in arXiv:1505.05245 and arXiv:2007.11150), r²SCAN put the d states of Zn and Cd 1.6 to 3.2 eV too high.", "Energies are from the Fermi level, and states are counted down to −17 eV. A shell may have gaps between its marks, so its centre is a mean and needn't be a level. Weight in a distant band can pull a mark far out, and the centre too.", "Densities of states are of both spins, and are converged to about 5%, except beside narrow peaks and in dips. Those at the Fermi level are averaged over about 0.1 eV, so beside a steep edge they take in its tail.", "The rest of the states lies in shells that aren't named, such as most elements' outer s, or in no orbital, as between the atoms. Most metals' empty p shells aren't projected on, so their neighbours' counts and shares take in part of that weight.", "The empty d shell of Sr is projected on for the shares, and not for the counts.", "The d shell of Sr is wide enough to take in part of the neighbours' states, so its weight at the Fermi level can be too high."], "values": {"filled_shells": {"Zn 3d": {"electrons_per_atom": 10.0, "centre_eV": -7.82, "lower_mark_eV": -8.1, "upper_mark_eV": -7.6}, "Ge 4s": {"electrons_per_atom": 1.6, "centre_eV": -8.57, "lower_mark_eV": -10.2, "upper_mark_eV": -5.0}, "Ge 4p": {"electrons_per_atom": 3.7, "centre_eV": -2.41, "lower_mark_eV": -5.4, "upper_mark_eV": -1.1}}, "states_at_the_fermi_level_per_eV_per_atom": 0.14, "mean_states_per_eV_per_atom_in_ranges_from_the_fermi_level": {"−1.5 to 0 eV": 0.33, "−0.3 to 0 eV": 0.12, "0 to 0.3 eV": 0.32, "0 to 1.5 eV": 0.56}, "shares_at_the_fermi_level_percent": {"Sr 4d": 46, "Ge 4p": 29, "Ge 4s": 6, "the rest": 19}, "states_at_the_fermi_level_per_eV_per_atom_of_its_element": {"Sr 4d": 0.16, "Zn 3d": 0.003, "Ge 4s": 0.019, "Ge 4p": 0.099}}, "structure": {"cell": {"a": 11.137, "b": 4.764, "c": 14.88, "beta": 111.52}, "sites": [["Sr", "4i", 0.0375, 0, 0.3826], ["Sr", "4i", 0.0981, 0, 0.9226], ["Sr", "4i", 0.2477, 0, 0.2281], ["Zn", "4i", 0.2587, 0, 0.6018], ["Ge", "4i", 0.3688, 0, 0.4639], ["Ge", "4i", 0.3917, 0, 0.9238], ["Ge", "4i", 0.4527, 0, 0.7687]], "relaxed_in": "r²SCAN", "starting_structure": "a calculated one from the Alexandria database"}, "ground_state": {"method": "r²SCAN", "program": "our DFT code", "energy_above_hull_meV_per_atom": 50, "magnetic_order": "none"}, "notes_on_the_results": {"notes": ["Within 1.5 eV of the Fermi level the density of states, per eV and atom and averaged over about 0.1 eV, is highest (0.81) at the lower end of that range. Within 1.5 eV of the Fermi level it is lowest (0.087) at −0.35 eV."]}, "run_times": {"this_property": ["Our DFT code, r²SCAN single point with density of states, 2 runs (14 atoms, 8×8×8 k-mesh, 15×15×15 k-mesh for the density of states): 12 to 13 min each on 16 vCPUs (AMD EPYC).", "Of these, the runs added for the analysis of the shells (methods run: r²SCAN) used 3.4 vCPU-hours.", "Of these, the runs added for the analysis of the Fermi level (methods run: r²SCAN) used 3.2 vCPU-hours.", "A calculation may also rest on runs that weren't added for it."]}}